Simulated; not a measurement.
{"material": "amorphous Y₀.₈Ti₀.₂O₁.₆ on InAlAs₂", "family": "amorphous insulators on silicon, germanium and other cubic channels", "design": {"channel": "InAlAs2", "host": "Y", "guest": "Ti", "share": 0.2, "nitrogen": 0}, "what": "one cell of amorphous Y₀.₈Ti₀.₂O₁.₆", "formula": "Ti8Y32O64", "method": "Quenched from the melt with the learned potential PET-MAD, which also gave the vibrations, and relaxed with its cell in r²SCAN (our DFT code). The gap with vibrations is from one snapshot, so its difference from the gap at rest is noisy. A gap is at Γ. It passes over one filled level for every 20 anions, and up to as many empty ones that are spread over fewer than ten atoms. The optical permittivity is from r²SCAN in VASP.", "check_against_measurements": {"summary": "This method failed its check, against internal photoemission from one group on 12 channels and photoemission from seven groups on silicon. Between channels, a change in the insulator's conduction edge over the channel's valence edge was 0.68 eV off (root mean square), where 0.5 was allowed and predicting no change gives 0.70. A change of insulator was 0.69 eV off for electrons, against 0.64, and 0.87 for holes, against 0.92. Without silica, both were about twice as far off as predicting no change. Against internal photoemission, the conduction edges of insulators other than silica lay 0.5 eV too low on silicon, on average, and 0.5 eV too high on germanium. Barriers for holes were 0.7 eV too high on average, and Al₂O₃'s and HfO₂'s on silicon 0.9 to 2.3 eV too high. Nine of the alloy channels weren't compared, SiGe among them. The channel's gap, which the barrier for electrons subtracts, is unchecked, as are the density, the permittivity and the bonds.", "properties": {}}, "caveats": ["By our own rule, a cell is partly crystallised if its cations' strongest Bragg peak is over half a perfect crystal's. Glassy ones have 0.15 to 0.4 of it, and some lie between.", "The hybrid's gaps of these glasses can miss those of real films by about 2 eV either way. Silica's is 9.9 eV against a measured 8.9 (Afanas'ev and Stesmans, 2000)."], "quench_ps": 14.1, "partly_crystallised": false, "density_g_cm3": 4.699, "optical_permittivity_zz": 3.893, "gap_ev": {"r2scan": 3.989, "hse06": 5.121, "dielectric_dependent_pbe0": 5.871, "dielectric_dependent_pbe0_with_vibrations": 5.474}, "cations": {"Ti": {"anions_around": 4.75, "median_bond_angstrom": 1.864}, "Y": {"anions_around": 6.5, "median_bond_angstrom": 2.309}}, "largest_force_left_ev_angstrom": 0.06, "structure_from_learned_potential": {"lattice_angstrom": [[11.453, 0.0, 0.0], [0.0, 11.453, 0.0], [0.0, 0.0, 11.453]], "sites_fractional": [["O", 0.5238, 0.6556, 0.7759], ["O", 0.1741, 0.3624, 0.1483], ["Y", 0.8426, 0.0721, 0.1327], ["O", 0.1277, 0.3229, 0.7788], ["Ti", 0.111, 0.3134, 0.4247], ["Y", 0.5683, 0.254, 0.1297], ["O", 0.6353, 0.9758, 0.5733], ["O", 0.1463, 0.0459, 0.7541], ["Y", 0.0958, 0.7007, 0.9293], ["O", 0.9004, 0.0915, 0.5566], ["O", 0.2444, 0.2444, 0.9681], ["Y", 0.9766, 0.0339, 0.3877], ["Y", 0.0159, 0.4826, 0.7345], ["O", 0.7213, 0.7172, 0.2944], ["O", 0.7957, 0.9674, 0.3057], ["Y", 0.0417, 0.1828, 0.6548], ["Y", 0.8164, 0.4544, 0.985], ["O", 0.0713, 0.3621, 0.5682], ["Y", 0.3298, 0.1392, 0.3885], ["O", 0.9735, 0.6141, 0.5792], ["Y", 0.8136, 0.6267, 0.4549], ["Y", 0.8862, 0.7897, 0.2153], ["Ti", 0.0354, 0.9954, 0.8625], ["Ti", 0.3551, 0.8876, 0.9556], ["O", 0.6823, 0.2267, 0.2963], ["Y", 0.0521, 0.5336, 0.1861], ["O", 0.5117, 0.1753, 0.4626], ["O", 0.6895, 0.335, 0.6185], ["Y", 0.2619, 0.9181, 0.6645], ["O", 0.2965, 0.8003, 0.8276], ["O", 0.1807, 0.6015, 0.0591], ["Y", 0.8112, 0.7693, 0.9238], ["O", 0.9361, 0.1655, 0.2736], ["Ti", 0.4003, 0.8288, 0.425], ["O", 0.7212, 0.6136, 0.949], ["O", 0.1168, 0.8869, 0.945], ["Y", 0.2877, 0.3739, 0.6527], ["Ti", 0.3568, 0.1511, 0.8812], ["O", 0.7524, 0.4613, 0.3815], ["O", 0.1721, 0.5725, 0.8023], ["O", 0.6912, 0.8823, 0.8089], ["Ti", 0.2585, 0.2346, 0.136], ["Y", 0.3653, 0.5075, 0.4044], ["O", 0.9314, 0.1213, 0.8044], ["Y", 0.6553, 0.5486, 0.2226], ["O", 0.3513, 0.0268, 0.5429], ["O", 0.6487, 0.3979, 0.8395], ["Y", 0.6053, 0.3449, 0.4346], ["O", 0.2559, 0.5647, 0.5599], ["O", 0.6657, 0.6224, 0.5782], ["O", 0.4188, 0.7928, 0.588], ["O", 0.2026, 0.1169, 0.23], ["Y", 0.3395, 0.6439, 0.1587], ["Y", 0.5992, 0.838, 0.1758], ["O", 0.6728, 0.1363, 0.7682], ["O", 0.3974, 0.233, 0.214], ["O", 0.016, 0.0724, 0.0138], ["O", 0.2149, 0.5821, 0.3029], ["O", 0.8782, 0.352, 0.7964], ["Y", 0.8503, 0.3326, 0.2595], ["O", 0.2999, 0.034, 0.9962], ["O", 0.8536, 0.2653, 0.0602], ["O", 0.3851, 0.4694, 0.7864], ["Y", 0.2322, 0.4458, 0.9465], ["Y", 0.5751, 0.4918, 0.6819], ["O", 0.7666, 0.8777, 0.0758], ["O", 0.6548, 0.0864, 0.0917], ["O", 0.385, 0.4978, 0.0426], ["O", 0.954, 0.7122, 0.055], ["O", 0.0187, 0.3975, 0.3299], ["Y", 0.5403, 0.5475, 0.9532], ["O", 0.2943, 0.8204, 0.0891], ["Y", 0.131, 0.6798, 0.4514], ["Ti", 0.9596, 0.7533, 0.668], ["O", 0.4275, 0.6943, 0.3499], ["Y", 0.5001, 0.1043, 0.6407], ["O", 0.4604, 0.4222, 0.5523], ["Y", 0.3343, 0.6459, 0.7206], ["O", 0.2463, 0.8414, 0.4137], ["O", 0.9766, 0.668, 0.3363], ["O", 0.0207, 0.9196, 0.2394], ["Y", 0.6472, 0.0458, 0.3905], ["O", 0.3663, 0.2173, 0.7311], ["O", 0.4874, 0.1896, 0.9523], ["Y", 0.0082, 0.2583, 0.9396], ["O", 0.9366, 0.8868, 0.7929], ["O", 0.8554, 0.5008, 0.165], ["O", 0.0177, 0.4511, 0.9623], ["O", 0.8305, 0.809, 0.5939], ["Y", 0.1542, 0.9632, 0.1198], ["O", 0.9414, 0.6601, 0.8027], ["O", 0.5361, 0.6679, 0.1206], ["Ti", 0.7322, 0.2905, 0.7608], ["O", 0.2714, 0.3277, 0.432], ["O", 0.4992, 0.9324, 0.3302], ["Y", 0.6102, 0.785, 0.6573], ["O", 0.515, 0.4476, 0.3046], ["O", 0.6391, 0.4211, 0.0774], ["O", 0.4244, 0.0058, 0.8071], ["Y", 0.6031, 0.0212, 0.9216], ["O", 0.1205, 0.1535, 0.4661], ["O", 0.1042, 0.8077, 0.6179], ["Y", 0.8017, 0.9987, 0.6875], ["O", 0.5058, 0.8802, 0.0039]]}, "structure_after_r2scan": {"lattice_angstrom": [[11.42, -0.129, -0.058], [-0.129, 11.661, 0.117], [-0.058, 0.117, 11.287]], "sites_fractional": [["O", 0.5286, 0.6532, 0.7743], ["O", 0.1642, 0.3524, 0.1366], ["Y", 0.8414, 0.0688, 0.1324], ["O", 0.1311, 0.3244, 0.7875], ["Ti", 0.1137, 0.3226, 0.4269], ["Y", 0.571, 0.246, 0.1222], ["O", 0.635, 0.9759, 0.5713], ["O", 0.1404, 0.05, 0.7458], ["Y", 0.1059, 0.7092, 0.9296], ["O", 0.8963, 0.0968, 0.5561], ["O", 0.2676, 0.2482, 0.9678], ["Y", 0.9755, 0.0419, 0.3896], ["Y", 0.0189, 0.4849, 0.7396], ["O", 0.7241, 0.7137, 0.294], ["O", 0.794, 0.9685, 0.307], ["Y", 0.0339, 0.1925, 0.658], ["Y", 0.8108, 0.4502, 0.9792], ["O", 0.0793, 0.3699, 0.5724], ["Y", 0.3248, 0.147, 0.3927], ["O", 0.9725, 0.616, 0.5813], ["Y", 0.8129, 0.6209, 0.4547], ["Y", 0.8881, 0.7948, 0.2188], ["Ti", 0.0355, 0.9976, 0.8613], ["Ti", 0.3497, 0.8897, 0.9587], ["O", 0.6785, 0.2294, 0.2938], ["Y", 0.0461, 0.5418, 0.1902], ["O", 0.5097, 0.1743, 0.4604], ["O", 0.6808, 0.3308, 0.6142], ["Y", 0.2612, 0.9211, 0.6716], ["O", 0.296, 0.7958, 0.8317], ["O", 0.1763, 0.5978, 0.06], ["Y", 0.8136, 0.7667, 0.9258], ["O", 0.9316, 0.1678, 0.2698], ["Ti", 0.3975, 0.8307, 0.4236], ["O", 0.7225, 0.6116, 0.9555], ["O", 0.1277, 0.8957, 0.9408], ["Y", 0.2906, 0.3732, 0.6577], ["Ti", 0.3645, 0.1498, 0.8808], ["O", 0.7523, 0.4585, 0.3792], ["O", 0.1749, 0.575, 0.8078], ["O", 0.69, 0.8781, 0.8092], ["Ti", 0.2594, 0.2339, 0.1343], ["Y", 0.3676, 0.5153, 0.4094], ["O", 0.9289, 0.1175, 0.8081], ["Y", 0.6583, 0.5479, 0.2167], ["O", 0.3478, 0.024, 0.5401], ["O", 0.6594, 0.3936, 0.8379], ["Y", 0.5982, 0.3453, 0.4298], ["O", 0.2582, 0.5668, 0.5641], ["O", 0.6657, 0.6199, 0.5768], ["O", 0.4174, 0.7945, 0.589], ["O", 0.2056, 0.1142, 0.2317], ["Y", 0.3389, 0.6444, 0.1594], ["Y", 0.5996, 0.8346, 0.1814], ["O", 0.6744, 0.1304, 0.7657], ["O", 0.3996, 0.2385, 0.2132], ["O", 0.0193, 0.0717, 0.0165], ["O", 0.2129, 0.5807, 0.3064], ["O", 0.8837, 0.3376, 0.7742], ["Y", 0.8473, 0.3312, 0.2579], ["O", 0.305, 0.0359, 0.0011], ["O", 0.8442, 0.262, 0.0539], ["O", 0.3897, 0.4698, 0.7895], ["Y", 0.2272, 0.4449, 0.9509], ["Y", 0.5768, 0.4893, 0.6838], ["O", 0.7664, 0.8763, 0.0744], ["O", 0.6512, 0.0755, 0.0995], ["O", 0.3806, 0.5031, 0.0446], ["O", 0.9619, 0.7225, 0.0593], ["O", 0.0161, 0.3993, 0.3301], ["Y", 0.5374, 0.5475, 0.9541], ["O", 0.2861, 0.8176, 0.0916], ["Y", 0.1322, 0.679, 0.4552], ["Ti", 0.9598, 0.7529, 0.669], ["O", 0.4271, 0.6998, 0.3491], ["Y", 0.5015, 0.1001, 0.6392], ["O", 0.4602, 0.4215, 0.5538], ["Y", 0.3373, 0.6468, 0.7232], ["O", 0.2436, 0.8374, 0.4052], ["O", 0.9771, 0.6671, 0.3351], ["O", 0.0185, 0.9267, 0.2461], ["Y", 0.6451, 0.0489, 0.3857], ["O", 0.3701, 0.2147, 0.7271], ["O", 0.5025, 0.1822, 0.9439], ["Y", 0.0023, 0.2563, 0.9412], ["O", 0.9382, 0.8862, 0.7943], ["O", 0.8547, 0.4966, 0.1598], ["O", 0.0069, 0.4476, 0.9488], ["O", 0.8293, 0.8083, 0.5959], ["Y", 0.1552, 0.9626, 0.1246], ["O", 0.9445, 0.662, 0.8068], ["O", 0.5365, 0.6676, 0.1183], ["Ti", 0.7318, 0.284, 0.755], ["O", 0.2743, 0.3339, 0.43], ["O", 0.5019, 0.9297, 0.3294], ["Y", 0.6127, 0.7823, 0.6528], ["O", 0.5131, 0.4608, 0.3068], ["O", 0.6337, 0.4174, 0.0765], ["O", 0.4197, 0.0026, 0.8065], ["Y", 0.6051, 0.0119, 0.9231], ["O", 0.1167, 0.1658, 0.4682], ["O", 0.1073, 0.8054, 0.6209], ["Y", 0.8015, 0.9956, 0.6874], ["O", 0.4999, 0.8793, 0.0092]]}, "run_times": ["r²SCAN and HSE06 on the channel's crystal in our DFT code (8 atoms): 322 s on 16 vCPUs (Intel Xeon).", "melt, quench and vibrations of the glass with PET-MAD, 6 runs (104 atoms): 2,164 to 2,673 s each on 4 vCPUs (AMD EPYC).", "r²SCAN relaxation of the glass in our DFT code, 6 runs (104 atoms): 203 to 1,506 s each on 16 vCPUs (AMD EPYC, Intel Xeon).", "levels of the glass in our DFT code, once with HSE06 and twice with dielectric-dependent PBE0, 6 runs (104 atoms): 273 to 730 s each on 16 vCPUs (AMD EPYC, Intel Xeon).", "melt and quench of the insulator on the channel with PET-MAD, 10 runs (243 atoms): 545 to 1,285 s each on 16 vCPUs (AMD EPYC, Intel Xeon).", "r²SCAN relaxation of the stack in our DFT code, 10 runs (243 atoms): 254 to 771 s each on 16 vCPUs (AMD EPYC, Intel Xeon)."]}